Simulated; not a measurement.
{"formula": "Mg2Ge", "space_group": "Fm-3m", "property": "the electronic and static permittivities, Born charges and optical vibrations at Γ", "method": {"name": "the dielectric response, starting from the crystal as relaxed in revPBE", "program": "our DFT code", "run_in": "revPBE", "as_run": ["Our DFT code calculated the response to a field and the vibrations at Γ by perturbation theory in revPBE, for the relaxed crystal. The k-mesh may be coarse for the vibrations. It wasn't refined further, since a small error in their forces would change the static permittivity by under 4%."], "by_quantity": ["birefringence: revPBE, of the electrons alone, at long wavelengths; in size", "refractive index: revPBE, of the electrons alone, at long wavelengths"], "in_general": "Perturbation theory gives the electronic permittivity and, except in most magnets, the Born charges. Where it can't take the ground state's functional, another stands in. Harmonic vibrations give the ions' part. Against measurements, r²SCAN's electronic permittivity was typically 5% off (HSE06's 2%), at worst 31% high or 66% low, and the top frequency 3%. Across 120 crystals, r²SCAN's static permittivity was typically 4% off below 20, and 21% above. Our DFT code gives the electrons' response and force constants. A repeat uses VASP. Our own scripts take slopes where runs give only forces or Berry phases, impose symmetry and sum rules, find the modes, and apply Gonze and Lee's formulas.", "caveats": ["In our tests r²SCAN's ε∞ was 7% above measurement in GaAs, but 29% in Cu₂O, whose band edge has d states."]}, "notes": ["Our DFT code calculated the response to a field and the vibrations at Γ by perturbation theory in revPBE, for the relaxed crystal. The k-mesh may be coarse for the vibrations. It wasn't refined further, since a small error in their forces would change the static permittivity by under 4%."], "caution": "Some of these results are doubtful; see the notes after them.", "values": {"electronic_permittivity": 17.03, "static_permittivity": 25.3, "refractive_index": 4.127, "birefringence": 0, "lowest_optical_vibration_at_Γ_in_cm⁻¹": 203, "highest_vibration_at_Γ_without_the_longitudinal_shift_in_cm⁻¹": 245, "highest_vibration_at_Γ_with_the_longitudinal_shift_in_cm⁻¹": 248}, "structure": {"cell": {"a": 6.47}, "sites": [["Mg", "8c", 0.25, 0.25, 0.25], ["Ge", "4a", 0, 0, 0]], "relaxed_in": "revPBE", "starting_structure": "a measured one from the Crystallography Open Database"}, "notes_on_the_results": {"notes": ["Electronic permittivity ε∞, with the ions held: 17.03. Well below the gap and above the vibrations, the mean gives a refractive index of 4.127. In revPBE, whose gaps are usually too narrow, the least direct gap is only 0.90 eV, so the index and the figures that follow from it may be too large. In our tests r²SCAN's ε∞ was 7% above measurement in GaAs, but 29% in Cu₂O, whose band edge has d states.", "Born charges in e, as means over directions: Mg +1.85, Ge −3.70.", "Static permittivity, with the ions free and the cell held: 25.3. The ions' part comes from the vibration at 203 cm⁻¹, whose kinetic energy is 60% Mg and 40% Ge.", "Optical vibrations at Γ, without the longitudinal shift, in cm⁻¹: 203* (×3), 245 (×3). Those marked * are infrared-active. The lowest one's kinetic energy is 60% Mg and 40% Ge, and the highest one's 100% Mg. With the field that a long polar wave brings, the highest frequency in any direction is 248 cm⁻¹, and that vibration's kinetic energy is 60% Mg and 40% Ge."], "on_the_method": {"caveats": ["In revPBE, whose gaps are usually too narrow, the least direct gap is only 0.90 eV, so the index and the figures that follow from it may be too large."]}}, "run_times": {"this_calculation": ["Our DFT code, revPBE DFPT Γ-point phonons, permittivity and Born charges with their ground state (3 atoms, 7×7×7 k-mesh, 10×10×10 non-uniform k-mesh for the field's response in a reduced basis): 2.0 min on 4 vCPUs (Intel Xeon)."]}}